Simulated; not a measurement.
{"material": "amorphous W₆₃Mo₃₇", "nominal_atomic_percent": {"Mo": 37.0, "W": 63.0}, "how_its_cells_were_made": "The learned potential PET-MAD-S 1.6 cooled 6 melts of about 100 atoms (starting temperature 2800 to 3100 K) at 22 to 200 K/ps, with its pressure corrected to DFT's, to 45% of their starting temperature, and then to 300 K in a few ps. VASP, in r²SCAN at one k-point, without spin, then relaxed each glass's atoms and volume at 0 K. So fast a quench leaves more disorder than a real glass has, and the composition may really crystallise or unmix.", "cell": "Number 2 of 3. One cell's values scatter about the glass's.", "atoms_in_the_cell": {"Mo": 37, "W": 63}, "structure": {"method": "A learned potential's quench, relaxed in r²SCAN by VASP.", "cubic_cell_side_angstrom": 11.777, "positions_angstrom": {"Mo": [[7.2, 3.7, 8.32], [7.76, 11.65, 9.54], [6.18, 7.57, 3.03], [11.14, 6.94, 5.92], [7.1, 6.12, 9.19], [11.57, 9.26, 10.4], [10.48, 10.55, 3.03], [3.23, 5.99, 11.61], [6.89, 8.89, 10.01], [9.31, 2.52, 8.86], [6.81, 1.11, 7.18], [5.7, 5.01, 1.66], [3.68, 7.22, 2.11], [0.16, 2.58, 4.92], [11.2, 7.37, 8.4], [8.57, 6.93, 4.84], [5.24, 10.79, 6.15], [9.73, 1.81, 3.6], [3.16, 10.99, 4.01], [7.48, 4.78, 3.96], [1.91, 3.37, 7.29], [3.4, 3.51, 5.39], [10.48, 1.06, 1.25], [10.92, 7.66, 3.56], [10.22, 4.77, 3.98], [4.67, 4.32, 8.03], [0.3, 3.3, 2.25], [4.0, 8.61, 4.75], [4.37, 9.63, 1.86], [4.7, 5.86, 4.46], [10.4, 5.5, 0.92], [5.02, 3.33, 3.29], [4.54, 6.69, 9.34], [4.91, 0.7, 2.17], [0.25, 10.76, 0.66], [9.04, 7.46, 10.85], [8.55, 9.09, 3.28]], "W": [[3.03, 3.37, 9.93], [6.81, 8.66, 5.5], [6.14, 10.52, 3.49], [6.16, 11.3, 11.76], [0.26, 6.75, 10.89], [4.24, 1.59, 7.62], [7.99, 0.11, 2.01], [6.08, 6.25, 6.62], [4.69, 1.15, 4.9], [9.54, 9.64, 8.99], [1.88, 0.79, 5.88], [8.15, 11.35, 5.02], [4.86, 8.57, 7.69], [8.58, 7.58, 7.62], [6.34, 2.47, 0.87], [7.96, 4.67, 11.38], [1.12, 4.43, 11.72], [6.22, 3.4, 5.83], [0.23, 10.61, 7.78], [10.99, 0.36, 10.11], [10.44, 3.14, 11.46], [2.16, 10.71, 10.28], [4.79, 11.05, 9.16], [2.7, 11.55, 1.17], [8.73, 5.07, 6.74], [0.3, 3.17, 9.47], [0.75, 9.81, 5.18], [7.1, 1.71, 3.91], [11.47, 1.67, 7.46], [8.42, 1.46, 11.34], [7.33, 10.11, 7.58], [1.16, 1.57, 11.62], [4.51, 8.96, 11.03], [3.26, 6.07, 6.77], [1.74, 8.04, 6.81], [4.03, 1.08, 10.97], [10.86, 0.14, 5.38], [0.94, 6.45, 1.84], [2.85, 4.81, 2.62], [9.4, 0.09, 7.52], [2.86, 10.52, 7.14], [1.05, 4.85, 4.69], [1.99, 8.65, 0.26], [9.85, 5.16, 9.44], [1.68, 5.6, 8.9], [2.52, 2.01, 3.27], [10.63, 8.36, 1.1], [9.21, 10.49, 11.72], [3.39, 2.94, 0.88], [0.63, 0.32, 3.11], [1.89, 7.2, 4.35], [9.09, 2.55, 6.0], [6.15, 1.98, 9.83], [7.29, 9.05, 0.98], [2.23, 8.19, 9.36], [9.76, 9.37, 5.92], [8.3, 6.47, 1.91], [5.32, 4.3, 10.77], [11.25, 4.48, 7.08], [1.95, 0.95, 8.82], [6.13, 6.84, 0.01], [8.69, 3.4, 1.83], [1.48, 9.26, 2.73]]}}, "density": {"method": "The volume that VASP's r²SCAN gave after the learned potential's quench.", "known_error": "Against 31 measured amorphous metals it was 3% high on average, and its root-mean-square error in a change was 9%.", "g_per_cm3": 15.4}, "resistivity": {"method": "Calculated by the Kubo–Greenwood formula, in r²SCAN without spin, by our plane-wave PAW DFT code, at 500 eV on a shifted 3×3×3 mesh. The formula's delta function is broadened to a half-width of 0.1 eV at 1/e of its height. The conductivity is averaged over the axes. The structure is VASP's relaxed one, with no thermal motion, so the temperature enters only by the Fermi function. Spin–orbit coupling, localisation beyond the cell, and a real sample's impurities, voids and surfaces are left out.", "known_error": "It narrowly missed our bar on 93 measured amorphous metals with under 40% of Mn, Fe and Co. It was about 10% low on average, and the root-mean-square error of the logarithm was 26% (32% among films), against 53% for one constant. By a split made afterwards, the 71 that are based on transition metals give 21% against 28%, with 83% of clearly different pairs in the right order, where our bar is 85%. All ten that measure over 300 µΩ cm came out at 0.4 to 0.7 of that. Only one of the 93 held nitrogen, and none was a boride or phosphide of an early transition metal.", "cautions": ["Some of these results are doubtful; see the notes after them."], "at_300_k_microohm_cm": 124.0, "at_other_broadenings_microohm_cm": {"0.05 eV": 125.0, "0.2 eV": 121.0, "0.4 eV": 118.0}, "notes_on_the_results": {"cautions": ["In this cell, Bragg reflections are stronger than in most of our glasses, and such partial order can lower the resistivity.", "In this cell, the program found no broadening at which the conductivity is level at 300 K.", "Among the checked alloys that were calculated at 100 to 200 µΩ cm, one constant did as well as this method (22%), so a small difference from another such alloy may not be real."]}}, "density_of_states": {"method": "Our sums over the same levels, in r²SCAN without spin, by our plane-wave PAW DFT code, each broadened by exp(−x²/s²) with s = 0.15 eV, and counting both spins.", "known_error": "It wasn't checked against measurements. A measured Sommerfeld coefficient is larger than the bare one, by the electrons' coupling to vibrations and spins.", "at_the_fermi_level_per_ev_and_atom": 0.76}, "run_times": ["r²SCAN ground state and Kubo–Greenwood sums in our DFT code (100 atoms): 321 s on 16 vCPUs (AMD EPYC)."]}